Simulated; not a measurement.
{"formula": "Zr4CuAu", "space_group": "P4/mmm", "property": "Mössbauer parameters", "of": {"nucleus": "197Au"}, "method": {"name": "r²SCAN", "program": "dft", "known_error": "Those of linear gold(I) were 11 to 38% too small, and those of square-planar gold(III) up to 1.9 mm/s off, most of all where the measured one is near zero."}, "notes": ["Spin–orbit coupling is left out, which can move the gradients at and beside Au. In our tests it moved some heavy elements' by next to nothing, and Bi's in Bi₂Se₃ by over half.", "The line was fitted to shifts from −1.47 to +2.45 mm/s, so one outside that range may be further off."], "structure": {"cell": {"a": 3.258, "c": 11.437}, "sites": [["Zr", "2g", 0, 0, 0.3343], ["Zr", "2h", 0.5, 0.5, 0.1477], ["Cu", "1a", 0, 0, 0], ["Au", "1d", 0.5, 0.5, 0.5]], "relaxed_in": "r²SCAN", "starting_structure": "a calculated one from the Open Quantum Materials Database"}, "values": {"sites": {"Au": {"isomer_shift_mm_per_s": null, "quadrupole_splitting_mm_per_s": -1.95, "Vzz_1e21_V_per_m2": -18.4, "asymmetry": 0, "Vzz_axis": "along c"}}}, "ground_state": {"method": "r²SCAN", "program": "dft", "energy_above_hull_meV_per_atom": 17, "magnetic_order": "none"}, "notes_on_the_results": {"notes": ["The parameters are for atoms at rest. Velocities are for the γ ray of 77.3 keV. The splitting has the sign of eQVzz, for the ground level's tabulated quadrupole moment Q of +547 mb (Stone, IAEA, INDC(NDS)-0833, 2021).", "At Au the isomer shift comes out as +5.59 mm/s.", "By Löwdin's projections in the DFT code, Au's d orbitals hold 9.58 electrons, and dxy + dx²−y² − (dxz + dyz)/2 − dz² is 0.00, with z along the axis of Vzz. These counts move charge from anions to cations, so they compare only between sites with like neighbours, and to about 0.03 electron. A positive imbalance makes Vzz more positive, but uneven p orbitals, which aren't counted, often outweigh it.", "The isomer shift is against a source in Pt, from the density at the nucleus by a straight line that is fitted to the measured shifts of 12 sites. It misses those by nearly a fifth of their range, so the shift isn't given as a value."]}, "run_times": {"this_property": ["r²SCAN single point with electric field gradients (6 atoms, 3,240 k-points): 22 s on 4 vCPUs (AMD EPYC).", "r²SCAN single point with electric field gradients on a coarser k-mesh as a check (6 atoms, 1,536 k-points): 38 s on 4 vCPUs (Intel Xeon).", "r²SCAN single point (6 atoms, 726 k-points): 19 s on 4 vCPUs (AMD EPYC).", "Together these used 5.3 vCPU-minutes."]}}